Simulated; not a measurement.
{"series": "A free film of a compound in the phase monoclinic (P2₁/c) with (-101) faces, 8 layers of cations thick, at -1.5% biaxial strain, bare", "what_changes": "the compound", "about": "These values are gathered from the members' own records, and the series may have further members that aren't given here. A pair of members is compared in the methods that have both. The methods disagree on it if two put it in opposite orders, each by more than any stated margin, and it's otherwise too close to tell if one is within that margin. Signs are counted likewise. A percentage is null where the mean size is within the margin. Agreement between methods doesn't show that they're right.", "quantities": [{"quantity": "the mean surface energy of its two faces, in J/m²", "methods_and_checks": ["Single points, in VASP unless another code is named, on r²SCAN+rVV10 structures that the learned potential PET-MAD searched, at 0 K with static nuclei. One-shot HSE06 is HSE06's energy and levels on r²SCAN+rVV10's orbitals, without self-consistency. r²SCAN+rVV10's bare surface energies, as means over Wulff shapes, against 17 measured on oxides, nearly all by calorimetry on powders: 28% off on average (our mark is 25%), and 7 are too large in size; the changes between them are 79% off (mark 50%), and 37 of 49 go the right way. This missed our marks. The measurements disagree too: monoclinic ZrO2 has 3.45 J/m² by its heat of solution (Radha et al., 2009), and 1.93 by that of adsorbing water (Drazin and Castro, 2015). r²SCAN+rVV10's shifts of the outer atoms, against 18 from diffraction on TiO2, Al2O3, MgO and ZnO: 64% off on average (our mark is 40%), and 12 are too large in size; 16 of 18 have the right sign. This missed our marks. A search with twice the effort, from another seed, found a lower form, by over 0.02 J/m², in 0 of 40 bare films that keep their phase. The largest gain was 0.00 J/m², or 0% of their mean surface energy. The records give the forms so found, but a film with no such start may have missed as much."], "members": [{"member": "HfO2", "r²SCAN+rVV10": 1.855, "r²SCAN": 1.597, "PBEsol": 1.497, "LDA": 1.751, "one-shot HSE06": 1.444, "HSE06": 1.439}, {"member": "ZrO2", "r²SCAN+rVV10": 1.684, "r²SCAN": 1.449, "PBEsol": 1.383, "LDA": 1.636, "one-shot HSE06": 1.341, "HSE06": 1.34}, {"member": "Hf0.5Zr0.5O2", "r²SCAN+rVV10": 1.756, "r²SCAN": 1.51, "PBEsol": 1.426, "LDA": 1.674, "one-shot HSE06": 1.378, "HSE06": 1.372}], "agreement": {"margin": 0.02, "all methods": {"on_each_member's_sign": {"agree": 3, "disagree": 0}, "on_each_pair's_order": {"agree": 3, "disagree": 0}}, "r²SCAN against r²SCAN+rVV10": {"on_each_member's_sign": {"agree": 3, "disagree": 0}, "on_each_pair's_order": {"agree": 3, "disagree": 0}, "mean_difference": -0.246, "mean_absolute_difference_as_percent_of_the_mean_size": 14.0, "mean_absolute_difference_in_changes_between_members_as_percent_of_their_mean_size": 13.5}, "PBEsol against r²SCAN+rVV10": {"on_each_member's_sign": {"agree": 3, "disagree": 0}, "on_each_pair's_order": {"agree": 3, "disagree": 0}, "mean_difference": -0.33, "mean_absolute_difference_as_percent_of_the_mean_size": 18.7, "mean_absolute_difference_in_changes_between_members_as_percent_of_their_mean_size": 33.3}, "LDA against r²SCAN+rVV10": {"on_each_member's_sign": {"agree": 3, "disagree": 0}, "on_each_pair's_order": {"agree": 3, "disagree": 0}, "mean_difference": -0.078, "mean_absolute_difference_as_percent_of_the_mean_size": 4.4, "mean_absolute_difference_in_changes_between_members_as_percent_of_their_mean_size": 32.7}, "one-shot HSE06 against r²SCAN+rVV10": {"on_each_member's_sign": {"agree": 3, "disagree": 0}, "on_each_pair's_order": {"agree": 3, "disagree": 0}, "mean_difference": -0.377, "mean_absolute_difference_as_percent_of_the_mean_size": 21.4, "mean_absolute_difference_in_changes_between_members_as_percent_of_their_mean_size": 39.8}, "HSE06 against r²SCAN+rVV10": {"on_each_member's_sign": {"agree": 3, "disagree": 0}, "on_each_pair's_order": {"agree": 3, "disagree": 0}, "mean_difference": -0.381, "mean_absolute_difference_as_percent_of_the_mean_size": 21.6, "mean_absolute_difference_in_changes_between_members_as_percent_of_their_mean_size": 42.1}}}, {"quantity": "the film's energy over the compound's usual crystal, in meV per cation", "methods_and_checks": ["Single points, in VASP unless another code is named, on r²SCAN+rVV10 structures that the learned potential PET-MAD searched, at 0 K with static nuclei. One-shot HSE06 is HSE06's energy and levels on r²SCAN+rVV10's orbitals, without self-consistency. r²SCAN+rVV10's bare surface energies, as means over Wulff shapes, against 17 measured on oxides, nearly all by calorimetry on powders: 28% off on average (our mark is 25%), and 7 are too large in size; the changes between them are 79% off (mark 50%), and 37 of 49 go the right way. This missed our marks. The measurements disagree too: monoclinic ZrO2 has 3.45 J/m² by its heat of solution (Radha et al., 2009), and 1.93 by that of adsorbing water (Drazin and Castro, 2015). r²SCAN+rVV10's shifts of the outer atoms, against 18 from diffraction on TiO2, Al2O3, MgO and ZnO: 64% off on average (our mark is 40%), and 12 are too large in size; 16 of 18 have the right sign. This missed our marks. A search with twice the effort, from another seed, found a lower form, by over 0.02 J/m², in 0 of 40 bare films that keep their phase. The largest gain was 0.00 J/m², or 0% of their mean surface energy. The records give the forms so found, but a film with no such start may have missed as much."], "members": [{"member": "HfO2", "r²SCAN+rVV10": 505.8, "r²SCAN": 440.6, "PBEsol": 408.0, "LDA": 458.6, "one-shot HSE06": 395.5, "HSE06": 393.7}, {"member": "ZrO2", "r²SCAN+rVV10": 467.8, "r²SCAN": 406.2, "PBEsol": 376.8, "LDA": 431.2, "one-shot HSE06": 367.2, "HSE06": 366.5}, {"member": "Hf0.5Zr0.5O2", "r²SCAN+rVV10": 483.5, "r²SCAN": 420.2, "PBEsol": 388.9, "LDA": 439.5, "one-shot HSE06": 377.7, "HSE06": 375.9}], "agreement": {"margin": 3.0, "all methods": {"on_each_member's_sign": {"agree": 3, "disagree": 0}, "on_each_pair's_order": {"agree": 3, "disagree": 0}}, "r²SCAN against r²SCAN+rVV10": {"on_each_member's_sign": {"agree": 3, "disagree": 0}, "on_each_pair's_order": {"agree": 3, "disagree": 0}, "mean_difference": -63.4, "mean_absolute_difference_as_percent_of_the_mean_size": 13.0, "mean_absolute_difference_in_changes_between_members_as_percent_of_their_mean_size": 9.5}, "PBEsol against r²SCAN+rVV10": {"on_each_member's_sign": {"agree": 3, "disagree": 0}, "on_each_pair's_order": {"agree": 3, "disagree": 0}, "mean_difference": -94.5, "mean_absolute_difference_as_percent_of_the_mean_size": 19.4, "mean_absolute_difference_in_changes_between_members_as_percent_of_their_mean_size": 17.9}, "LDA against r²SCAN+rVV10": {"on_each_member's_sign": {"agree": 3, "disagree": 0}, "on_each_pair's_order": {"agree": 3, "disagree": 0}, "mean_difference": -42.6, "mean_absolute_difference_as_percent_of_the_mean_size": 8.8, "mean_absolute_difference_in_changes_between_members_as_percent_of_their_mean_size": 27.9}, "one-shot HSE06 against r²SCAN+rVV10": {"on_each_member's_sign": {"agree": 3, "disagree": 0}, "on_each_pair's_order": {"agree": 3, "disagree": 0}, "mean_difference": -106.0, "mean_absolute_difference_as_percent_of_the_mean_size": 21.7, "mean_absolute_difference_in_changes_between_members_as_percent_of_their_mean_size": 25.5}, "HSE06 against r²SCAN+rVV10": {"on_each_member's_sign": {"agree": 3, "disagree": 0}, "on_each_pair's_order": {"agree": 3, "disagree": 0}, "mean_difference": -107.0, "mean_absolute_difference_as_percent_of_the_mean_size": 22.0, "mean_absolute_difference_in_changes_between_members_as_percent_of_their_mean_size": 28.4}}}, {"quantity": "the film's gap, in eV", "methods_and_checks": ["Single points, in VASP unless another code is named, on r²SCAN+rVV10 structures that the learned potential PET-MAD searched, at 0 K with static nuclei. One-shot HSE06 is HSE06's energy and levels on r²SCAN+rVV10's orbitals, without self-consistency. The crystals' ionisation energies in HSE06, one-shot or self-consistent, against 9 from photoemission on oxides and GaN: 7% off on average (our mark is 10%), and 3 are too large in size; the changes between them are 71% off (mark 50%), and 24 of 27 go the right way. This missed our marks. A search with twice the effort, from another seed, found a lower form, by over 0.02 J/m², in 0 of 40 bare films that keep their phase. The largest gain was 0.00 J/m², or 0% of their mean surface energy. The records give the forms so found, but a film with no such start may have missed as much. One-shot gaps are wider than self-consistent ones by 10% in TiO2, 32% in CeO2, and within 5% of them in our other compounds that had both."], "members": [{"member": "HfO2", "r²SCAN+rVV10": 4.31, "one-shot HSE06": 5.53, "HSE06": 5.41}, {"member": "ZrO2", "r²SCAN+rVV10": 4.04, "one-shot HSE06": 5.24, "HSE06": 5.15}, {"member": "Hf0.5Zr0.5O2", "r²SCAN+rVV10": 4.15, "one-shot HSE06": 5.37, "HSE06": 5.27}], "agreement": {"margin": 0.05, "all methods": {"on_each_member's_sign": {"agree": 3, "disagree": 0}, "on_each_pair's_order": {"agree": 3, "disagree": 0}}, "one-shot HSE06 against r²SCAN+rVV10": {"on_each_member's_sign": {"agree": 3, "disagree": 0}, "on_each_pair's_order": {"agree": 3, "disagree": 0}, "mean_difference": 1.21, "mean_absolute_difference_as_percent_of_the_mean_size": 29.1, "mean_absolute_difference_in_changes_between_members_as_percent_of_their_mean_size": 7.4}, "HSE06 against r²SCAN+rVV10": {"on_each_member's_sign": {"agree": 3, "disagree": 0}, "on_each_pair's_order": {"agree": 3, "disagree": 0}, "mean_difference": 1.11, "mean_absolute_difference_as_percent_of_the_mean_size": 26.6, "mean_absolute_difference_in_changes_between_members_as_percent_of_their_mean_size": 7.4}}}, {"quantity": "the crystal's ionisation energy through the film's faces, as their mean, in eV", "methods_and_checks": ["Single points, in VASP unless another code is named, on r²SCAN+rVV10 structures that the learned potential PET-MAD searched, at 0 K with static nuclei. One-shot HSE06 is HSE06's energy and levels on r²SCAN+rVV10's orbitals, without self-consistency. The crystals' ionisation energies in HSE06, one-shot or self-consistent, against 9 from photoemission on oxides and GaN: 7% off on average (our mark is 10%), and 3 are too large in size; the changes between them are 71% off (mark 50%), and 24 of 27 go the right way. This missed our marks. A search with twice the effort, from another seed, found a lower form, by over 0.02 J/m², in 0 of 40 bare films that keep their phase. The largest gain was 0.00 J/m², or 0% of their mean surface energy. The records give the forms so found, but a film with no such start may have missed as much. One-shot gaps are wider than self-consistent ones by 10% in TiO2, 32% in CeO2, and within 5% of them in our other compounds that had both."], "members": [{"member": "HfO2", "r²SCAN+rVV10": 6.88, "one-shot HSE06": 7.62, "HSE06": 7.58}, {"member": "ZrO2", "r²SCAN+rVV10": 6.79, "one-shot HSE06": 7.52, "HSE06": 7.47}, {"member": "Hf0.5Zr0.5O2", "r²SCAN+rVV10": 6.81, "one-shot HSE06": 7.55, "HSE06": 7.51}], "agreement": {"margin": 0.05, "all methods": {"on_each_member's_sign": {"agree": 3, "disagree": 0}, "on_each_pair's_order": {"agree": 2, "disagree": 0, "too_close_to_tell": 1}}, "one-shot HSE06 against r²SCAN+rVV10": {"on_each_member's_sign": {"agree": 3, "disagree": 0}, "on_each_pair's_order": {"agree": 2, "disagree": 0, "too_close_to_tell": 1}, "mean_difference": 0.737, "mean_absolute_difference_as_percent_of_the_mean_size": 10.8, "mean_absolute_difference_in_changes_between_members_as_percent_of_their_mean_size": 11.1}, "HSE06 against r²SCAN+rVV10": {"on_each_member's_sign": {"agree": 3, "disagree": 0}, "on_each_pair's_order": {"agree": 2, "disagree": 0, "too_close_to_tell": 1}, "mean_difference": 0.693, "mean_absolute_difference_as_percent_of_the_mean_size": 10.2, "mean_absolute_difference_in_changes_between_members_as_percent_of_their_mean_size": 22.2}}}, {"quantity": "the mean surface stress, in N/m", "methods_and_checks": ["Single points, in VASP unless another code is named, on r²SCAN+rVV10 structures that the learned potential PET-MAD searched, at 0 K with static nuclei. One-shot HSE06 is HSE06's energy and levels on r²SCAN+rVV10's orbitals, without self-consistency. It hasn't been checked against measurements. A search with twice the effort, from another seed, found a lower form, by over 0.02 J/m², in 0 of 40 bare films that keep their phase. The largest gain was 0.00 J/m², or 0% of their mean surface energy. The records give the forms so found, but a film with no such start may have missed as much."], "members": [{"member": "HfO2", "r²SCAN+rVV10": 3.42}, {"member": "ZrO2", "r²SCAN+rVV10": 3.56}, {"member": "Hf0.5Zr0.5O2", "r²SCAN+rVV10": 3.22}]}]}